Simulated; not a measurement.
{"what": "Modifying a surface, as before an etch: added H, on diamond(111), with one H on each top C atom", "coverage": "2 H atoms in the cell, which is 2.3 per nm², or 1/8 for each (1×1) cell of the unreconstructed face", "series": "The coverage changes, through 2, 4, 6, 8 and 12 in the cell.", "method": "Plane-wave PAW DFT in our DFT code, with a smooth cutoff centred on 570 eV, a Γ-centred 3×3 mesh, a dipole correction, and Gaussian smearing of 0.02 eV, extrapolated to zero. Slabs and gases were relaxed in r²SCAN+rVV10. RPBE, rev-vdW-DF2 and HSE06 are single points on the r²SCAN+rVV10 structures and lattice, and of those only rev-vdW-DF2 has dispersion. The cell keeps the untreated lattice, so a modified layer can be strained. Energies have no zero-point, thermal or spin–orbit terms, and none is a barrier. Each slab's energy had a search for lower electronic states, spin-polarised ones included (a lighter one in HSE06). Each gas is the lowest of a few shapes, in each functional's own lowest spin, which needn't be the measured ground state.", "starting_surface": "C₉₆H₃₂, over 87.7 Å². The slab was cut from the bulk crystal, with 3 bilayers and an H-capped back. The lowest bilayer and its H are held.", "search": "Basin hopping with short anneals, on the learned potentials PET-MAD-XS and PET-MAD-S (1.6), which have no spin, tried 4,637 structures, with the added atoms on the surface, in its bonds and beneath it. The lowest structures at a neighbouring coverage (after a further search) were also tried here, first on a learned potential. The surface's own atoms could move, but none was added or lost. A structure didn't count if a molecule had come off (but for a hydride that hydrogen bonds hold), if two like added atoms had bonded, if one lay among the held atoms, or if it stood over 6 Å above the starting top. DFT calculated 1 of them and relaxed 1, with PET-MAD-S choosing the optimiser's steps. The lowest in this cell needn't be the real surface's form, nor one that it can reach.", "known_errors": "This kind's check against measurements passed for structures, and missed for energies and levels. In r²SCAN+rVV10, 25 bond lengths of adatoms on metals, Si and Ge were off by a mean 1.3% (0.03 Å), and the commonest site was right in all 30 layers, though for I on Ni(100) the lowest structure was a rebuilt one, and not the measured overlayer. It overbound H, O, Cl and I on metals by a mean 12% of the bond to the free atom (0.41 eV in 14 cases, against a mark of 8%), and by 28% in the four with a halogen. On those 14, rev-vdW-DF2 erred by 12% and RPBE by 5%. They take the lowest calculated coverage, which can be below the measured one. In r²SCAN+rVV10, eight changes of a work function, ionisation energy or electron affinity were off by a mean 38% (0.51 eV, against a mark of 25%), and 11 of 12 measured signs were right. The largest error was 87% (2.6 eV), for O on diamond, where the search found a rebuilt layer that the real surface needn't have. No binding energy was checked on a semiconductor. Against nine measured enthalpies of reactions among main-group gases, the bare electronic energies were off by a mean 2% (0.16 eV) in r²SCAN+rVV10, 8% in RPBE, 5% in rev-vdW-DF2 and 2% in HSE06. Against four of tungsten's fluorides, which also lack spin–orbit coupling, r²SCAN+rVV10 overbound by a mean 7% (0.9 eV). Removal energies haven't been checked against measurements, and aren't etch rates. They can jump by several eV between coverages, with how well the hole heals. Of about 1,600 whose remaining atoms another calculation also reached, a fifth were over 10% lower with the rest in its lowest known form. RPBE's removal energies can be far below the others'. In one test each on Si, TiN and HfO₂, relaxing the slabs in RPBE at its own volume raised them by 1, 5 and 19% (up to 0.65 eV), which closed under a fifth of that difference. A second search, twice as hard and from another seed, ended over 0.05 eV a cell above or below the first in 3 of 78 plain overlayers, and in 33 of 76 rebuilt layers. Those 33 differed by a median 3% of the mean reaction energy (0.04 eV), and four by over 10%. On the same structures and one k-point, VASP differed from our DFT code by a mean 0.7% in both 173 reaction energies (0.01 eV) and 100 removal energies (0.03 eV). Lower structures can still have been missed. A rebuilt layer's shift of levels depends on the structure that its search ended in, which all the methods share. In 76 such layers a second search moved it by a mean 22% (0.24 eV) in r²SCAN+rVV10, and by up to 2 eV, with a change of sign. It moved 78 plain overlayers' shifts by a mean 4%, and seven of those by 0.05 to 0.5 eV.", "lowest_structure_in_r²SCAN+rVV10": "Back bonds broken in the cell: 1. Added atoms that lie beneath a neighbour: 0.", "reaction_energies_eV (negative is downhill)": [{"reaction": "1/2 H₂(g) → H(surface)", "mean_from_the_starting_surface": {"r²SCAN+rVV10": 1.09, "RPBE": 1.16, "rev-vdW-DF2": 1.11, "HSE06": 1.14}, "methods_on_its_sign": "they agree"}, {"reaction": "H(g) → H(surface)", "mean_from_the_starting_surface": {"r²SCAN+rVV10": -1.24, "RPBE": -1.13, "rev-vdW-DF2": -1.32, "HSE06": -1.12}, "methods_on_its_sign": "they agree"}], "taking_off_an_atom": {"about": "The energy to take one atom of the surface into the gas, alone or with ligands from within 5 Å. PET-MAD-S ranked up to 12 unlike atoms that have enough within that reach, mostly with only their own and the nearest others, and DFT relaxed what the easiest of those left behind. That had no further search, so each value is an upper bound on its reaction's energy in this cell. A lone atom was taken from a modified site. Bonds and moves are net changes, since a like atom can drop into the hole. Only these products were tried.", "from_this_surface": [{"leaves_as": "CH(g)", "its_unpaired_electrons_in_r²SCAN+rVV10": 1, "energy_eV": {"r²SCAN+rVV10": 10.04, "RPBE": 9.68, "rev-vdW-DF2": 10.4, "HSE06": 10.38}, "methods_on_the_sign": "they agree", "bonds_cut": {"C–C": 3}, "its_ligands": "It had 1 of its 1 ligand already.", "atoms_tried": 9, "largest_move_of_the_rest_Å": 0.57}, {"leaves_as": "CH₂(g)", "its_unpaired_electrons_in_r²SCAN+rVV10": 2, "energy_eV": {"r²SCAN+rVV10": 5.5, "RPBE": 5.14, "rev-vdW-DF2": 5.89, "HSE06": 5.66}, "methods_on_the_sign": "they agree", "bonds_cut": {"C–C": 3, "C–H": 1}, "net_bonds_gained_by_the_rest": {"C–C": 1}, "its_ligands": "It had 1 of its 2 ligands, and took 1 from other atoms.", "atoms_tried": 9, "largest_move_of_the_rest_Å": 1.96}, {"leaves_as": "CH₄(g)", "its_unpaired_electrons_in_r²SCAN+rVV10": 0, "energy_eV": {"r²SCAN+rVV10": 3.41, "RPBE": 2.3, "rev-vdW-DF2": 3.15, "HSE06": 3.54}, "methods_on_the_sign": "they agree", "bonds_cut": {"C–C": 3, "C–H": 3}, "net_bonds_gained_by_the_rest": {"C–C": 1}, "its_ligands": "It had 1 of its 4 ligands, and took 3 from other atoms.", "atoms_tried": 10, "largest_move_of_the_rest_Å": 1.13}], "from_the_starting_surface": [{"leaves_as": "CH(g)", "its_unpaired_electrons_in_r²SCAN+rVV10": 1, "energy_eV": {"r²SCAN+rVV10": 11.48, "RPBE": 10.68, "rev-vdW-DF2": 11.51, "HSE06": 11.79}, "methods_on_the_sign": "they agree", "bonds_cut": {"C–C": 3}, "its_ligands": "It had 1 of its 1 ligand already.", "atoms_tried": 2, "largest_move_of_the_rest_Å": 0.11}]}, "the_modified_layer": {"about": "All in r²SCAN+rVV10, as means over each group. For the surface's own atoms, two numbers are the values before and after the modification. Bonds are judged by distance. A back bond joins two of the starting surface's atoms, other than H and terminal groups, and counts as broken once it's 25% longer or another atom has gone into it. ICOHP (more negative for a stronger covalent bond, and not a bond energy) and the bond order ICOBI come from our DFT code's own, still provisional projection, and compare only between bonds of the same elements. Bader's charges are left out where their basins are in doubt. Löwdin's depend on the projection, and show only trends.", "added_atoms": [{"atoms": "2 H, bonded to 1 C", "height_over_those_Å": 1.07, "Bader_charge_e": -0.01, "Löwdin_charge_e": 0.17, "H–C": {"length_Å": 1.069, "ICOHP_eV": -9.29, "ICOBI": 0.88}}], "lowest_and_highest_added_atom_over_the_starting_top_Å": [-2.21, 0.56], "mean_distance_to_the_nearest_like_added_atom_Å": {"H": 2.77}, "the_surface's_atoms": [{"atoms": "2 C, bonded to 1 H of the added atoms", "rise_Å": 0.47, "Bader_charge_e": [0.01, 0.01], "change_of_Löwdin_charge_e": -0.17, "back_bonds_an_atom": {"before": 4.0, "kept": 3.0, "broken": 1.0}, "kept_back_bonds": {"to": "C", "length_Å": [1.536, 1.549], "ICOHP_eV": [-10.73, -10.56], "ICOBI": [0.958, 0.961]}}], "broken_back_bonds_in_the_cell": 1}, "levels_eV": {"about": "The edges are the highest filled and lowest empty levels on the mesh, from the vacuum over the top face. The whole slab's are often states of its untreated back, so the upper half's take only levels with a third or more of their weight above about the starting slab's middle, and can jump by 1 eV or more as a level crosses that share. They are a thin slab's, which may be surface states, and aren't the bulk's ionisation energy or electron affinity.", "edges": {"r²SCAN+rVV10": {"before": {"whole_slab": [-3.81, -0.7], "upper_half": [-3.81, -0.7]}, "after": {"whole_slab": [-3.76, -0.72], "upper_half": [-3.76, -0.72]}}, "HSE06": {"before": {"whole_slab": [-4.24, -0.72], "upper_half": [-4.24, -0.72]}, "after": {"whole_slab": [-4.19, -0.72], "upper_half": [-4.19, -0.72]}}}, "rise_of_the_vacuum_level_over_the_held_atoms'_potential": {"r²SCAN+rVV10": -0.09, "RPBE": -0.09, "rev-vdW-DF2": -0.09, "HSE06": -0.1}}, "other_structures": {"others_that_r²SCAN+rVV10_relaxed_to_within_0.01_to_0.2_eV_a_cell": 0}, "structure": {"about": "Relaxed in r²SCAN+rVV10, in Cartesian Å, and without its 32 deepest atoms.", "cell": [[10.062, 0.0, 0.0], [-5.031, 8.714, 0.0], [0.0, 0.0, 26.0]], "added": ["H 5.03 1.45 9.37", "H 5.03 1.45 6.60"], "others": ["H 5.03 3.46 8.92", "H 3.29 0.45 8.92", "H 6.77 0.45 8.92", "H 7.57 2.92 8.83", "H 0.00 7.23 8.83", "H 2.49 2.92 8.83", "H 5.03 7.26 8.81", "H 1.26 5.09 8.81", "H 0.00 2.90 8.81", "H -1.26 5.09 8.81", "H 3.75 5.11 8.80", "H 6.31 5.11 8.80", "H 8.84 0.73 8.80", "H 1.22 0.73 8.80", "H 2.53 7.23 8.80", "H -2.53 7.23 8.80", "C 5.03 1.45 8.28", "C 3.69 0.68 7.92", "C 6.37 0.68 7.92", "C 5.03 3.00 7.92", "C 2.51 2.91 7.72", "C 0.00 7.25 7.72", "C 7.55 2.91 7.72", "C 5.03 7.26 7.70", "C 1.26 5.08 7.70", "C -1.26 5.08 7.70", "C 0.00 2.90 7.70", "C 1.25 0.73 7.70", "C 3.76 5.09 7.70", "C 2.52 7.25 7.70", "C 6.30 5.09 7.70", "C 8.81 0.73 7.70", "C -2.52 7.25 7.70", "C 3.78 3.62 7.25", "C 7.53 1.46 7.25", "C 6.29 3.62 7.25", "C -1.25 8.00 7.25", "C 2.53 1.46 7.25", "C 1.25 8.00 7.25", "C -1.26 3.63 7.22", "C 0.00 5.81 7.22", "C 1.26 3.63 7.22", "C 5.03 5.81 7.22", "C 3.77 7.99 7.22", "C -3.77 7.99 7.22", "C 2.51 5.81 7.20", "C -2.51 5.81 7.20", "C 0.00 1.45 7.20", "C 3.78 3.62 5.68", "C 7.53 1.45 5.68", "C 6.28 3.62 5.68", "C -1.25 8.00 5.68", "C 2.53 1.45 5.68", "C 1.25 8.00 5.68", "C 0.00 5.81 5.67", "C 1.26 3.63 5.67", "C -1.26 3.63 5.67", "C 5.03 5.81 5.67", "C 3.77 7.99 5.67", "C -3.77 7.99 5.67", "C 2.51 5.81 5.67", "C -2.51 5.81 5.67", "C 0.00 1.45 5.67", "C 5.03 1.45 5.55", "C 7.54 0.00 5.16", "C 5.03 4.35 5.16", "C 2.52 0.00 5.16", "C 1.26 6.54 5.16", "C 2.52 4.35 5.16", "C 8.80 2.18 5.16", "C 7.54 4.35 5.16", "C -1.26 6.54 5.16", "C 1.26 2.18 5.16", "C 0.00 4.36 5.16", "C 3.77 6.54 5.16", "C -3.77 6.54 5.16", "C 0.00 0.00 5.16", "C 3.77 2.18 5.14", "C 0.00 8.71 5.14", "C 6.29 2.18 5.14", "C -1.26 6.54 3.61", "C 2.52 0.00 3.61", "C 1.26 2.18 3.61", "C 0.00 4.36 3.61", "C 1.26 6.54 3.61", "C 5.03 0.00 3.61", "C 3.77 2.18 3.61", "C 2.52 4.36 3.61", "C 3.77 6.54 3.61", "C 7.55 0.00 3.61", "C 6.29 2.18 3.61", "C 5.03 4.36 3.61", "C 6.29 6.54 3.61", "C 0.00 0.00 3.61", "C -1.26 2.18 3.61", "C -2.52 4.36 3.61"]}, "run_times": ["r²SCAN+rVV10 relaxation of the starting surface in our DFT code, with other functionals' single points (128 atoms): 671 s on 16 vCPUs (AMD EPYC 9755).", "r²SCAN+rVV10 relaxations of a gas in our DFT code, with other functionals' single points, 5 runs (1 to 5 atoms): 29 to 1,543 s each on 8 vCPUs (AMD EPYC).", "relaxations with the treatment undone, on the learned potential PET-MAD-S (1.6): 51 s on 16 vCPUs (AMD EPYC 9755).", "r²SCAN+rVV10 relaxations of the surfaces that products leave behind, in our DFT code, with other functionals' single points, 3 runs (126 to 128 atoms): 3,069 to 5,051 s each on 16 vCPUs (AMD EPYC 9755, Intel Xeon 6975P-C).", "HSE06 single points in our DFT code, from r²SCAN+rVV10's states, 2 runs (125 to 128 atoms): 67 to 96 s each on one H100.", "a look for atoms to remove, on the learned potential PET-MAD-S (1.6): 130 s on 16 vCPUs (AMD EPYC 9755).", "basin hopping on the learned potentials PET-MAD-XS and PET-MAD-S (1.6), 3 runs (130 atoms): 1,199 to 1,387 s each on 16 vCPUs (AMD EPYC, Intel Xeon).", "r²SCAN+rVV10 relaxations of a coverage's candidates in our DFT code, with other functionals' single points (130 atoms): 525 s on 16 vCPUs (Intel Xeon 6975P-C).", "relaxations with a learned potential, and not DFT (130 atoms): 1 s on one shared H100."]}